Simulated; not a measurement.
{"formula": "Ba2CuAu3Al4", "space_group": "P-4m2", "property": "plasma frequency and Fermi velocity", "method": {"name": "r²SCAN", "program": "The DFT code and BoltzTraP2 26.3.1", "known_error": "In our tests on 28 metals, its plasma frequencies missed the measured ones by 13% in the median and were mostly too high, most of all in the magnets Fe and FeSn, at 1.7 and 2.6 times the measured."}, "notes": ["BoltzTraP2 interpolated the bands from 594 irreducible k-points. The sums over the Fermi surface are at 300 K, without spin–orbit coupling. The plasma frequency is Drude's, unscreened. All electrons are taken to have one mean free path λ, which isn't calculated. Correlations that make electrons heavier are left out."], "structure": {"cell": {"a": 4.607, "c": 10.498}, "sites": [["Ba", "2g", 0, 0.5, 0.246], ["Cu", "1a", 0, 0, 0], ["Au", "1b", 0.5, 0.5, 0], ["Au", "2g", 0, 0.5, 0.6268], ["Al", "1c", 0.5, 0.5, 0.5], ["Al", "1d", 0, 0, 0.5], ["Al", "2g", 0, 0.5, 0.8868]], "relaxed_in": "r²SCAN", "starting_structure": "a calculated one from the Alexandria database"}, "values": {"plasma_frequency_eV": 4.09, "rms_fermi_velocity_1e5_m_per_s": 4.79, "resistivity_times_mean_free_path_1e-16_ohm_m2": 16.1, "lowest_plasma_frequency_eV": 3.28, "highest_plasma_frequency_eV": 4.44, "resistivity_times_mean_free_path_along_best_axis_1e-16_ohm_m2": 13.0, "resistivity_times_mean_free_path_along_worst_axis_1e-16_ohm_m2": 30.3}, "ground_state": {"method": "r²SCAN", "program": "dft", "energy_above_hull_meV_per_atom": 77, "magnetic_order": "none"}, "notes_on_the_results": {"notes": ["The plasma frequency is 4.44 eV in the ab plane and 3.28 along c, with a root mean square of 4.09. On their own k-mesh, these sums have 0.62 states per eV and atom at the Fermi level.", "The resistivity times λ is 13.0 × 10⁻¹⁶ Ω m² in the ab plane and 30.3 along c, with a harmonic mean of 16.1."]}, "run_times": {"this_property": ["r²SCAN single point with band energies (10 atoms, 196 k-points, bands at 40 k-points): 34 s on 4 vCPUs (AMD EPYC).", "r²SCAN single point with band energies, 6 runs (10 atoms, 196 k-points): from 13 s (bands at 105 k-points) to 28 s (bands at 594 k-points) on 16 vCPUs (AMD EPYC), summing to 2.1 min.", "BoltzTraP2, band interpolation and Boltzmann transport, 4 runs (10 atoms, 8 bands): from 5 s (40 irreducible k-points) to 7 s (594 irreducible k-points) on 4 vCPUs (AMD EPYC), summing to 24 s.", "Together these used 37 vCPU-minutes."]}}